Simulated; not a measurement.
{"formula": "Ga2O3", "crystal": "α-Ga2O3", "space_group": "R-3c", "property": "how much a point defect lowers the lattice thermal conductivity", "of": {"defect": "S on O's site", "site": "18e (0.3033, 0, 0.25)", "charge": 0, "unpaired_electrons": 0, "guest's_distance_from_that_site_in_r²SCAN_Å": 0.09, "masses_amu": {"S": 32.1, "O": 16.0}, "1e20_per_cm3_as_percent_of_the_atoms": 0.097}, "series": ["Defects on O's site in α-Ga2O3, at a charge of 0, as scatterers of heat", "S on O's site in α-Ga2O3, at each charge, as a scatterer of heat", "S on O's site in different crystals, at a charge of 0, as a scatterer of heat"], "method": {"programs": "VASP 6.6.1 for the forces, phono3py 4.13 for three-phonon scattering and the Boltzmann equation, FourPhonon 1.3 for four-phonon scattering, and our own scripts for the sum over the three lowest branches, isotope scattering (by Tamura's formula), relaxations, force constants and T-matrix", "steps": ["The defect's spin and starting structure were taken from a separate search of ours in VASP, among several structures. By that search's energies in r²SCAN, set against HSE06's band edges, this is its stable charge for Fermi levels from 1.86 to 4.64 eV above the valence-band top, in a gap of 4.64 eV.", "It was relaxed in r²SCAN in supercells of 80 and 160 sites, and from r²SCAN's structure in HSE06 and in PBEsol in 80, each at that method's own lattice constants. Its distances and stretching constants are given for the large supercell in r²SCAN, and for the small one in the other two.", "In each of those, force constants were calculated for the guest and its first neighbours, and for any far-moved or spin-bearing atoms and their neighbours, by moves of ±0.02 Å, with symmetry used for equivalent atoms. In r²SCAN's small supercell that was done for the nearest 17 atoms, out to about the second neighbours, and every method takes the outer ones' part from there. HSE06 and PBEsol take the change from the small supercell to the large one from r²SCAN. Further out, to about 8 Å, the change in the force constants comes from the defect's strain and the pure crystal's third-order constants.", "Each phonon's rate of scattering is the T-matrix's, which holds to all orders for one defect in an endless crystal (after Mingo and others, 2010). It's averaged over the defect's orientations, multiplied by the concentration, and added to the phonon's other rates. A rate that is given for a frequency is a weighted mean over the phonons within about 12% of it, each scaled to it as the fourth power (or within about 20% and as the square, for the pure crystal's). So near a sharp resonance it can be far from the rate at that very frequency. Mass and bonds interfere, so their separate parts don't add up to the whole. A resonance here is a frequency at which one scattering channel's phase shift rises through an odd multiple of π/2, where that channel scatters as strongly as it can. It may be sharp or very broad, and is counted only if the shift goes on by at least 0.1π before it falls back. The shifts are found with the crystal's spectrum smoothed over about 0.2% of its highest frequency, so a resonance that needs a sharper feature of that spectrum, such as a flat band's edge, isn't counted. In 200 tests on coarser grids of frequencies and wavevectors, 96% gave the same result within 3%. In the others the lowest resonance moved by up to 60%, or was found on only one grid.", "The pure crystal was relaxed in each method, at 0 K and with no thermal expansion. HSE06's was relaxed in r²SCAN with the hybrid's change in the forces and stress added, as found in a supercell of 80 atoms.", "Its harmonic force constants come from moving each atom by ±0.02 Å, in r²SCAN in a supercell of 160 atoms. HSE06's and PBEsol's are those, plus the method's own difference from r²SCAN in 80 atoms. Each supercell has one k-point, away from Γ, and a cutoff of 420 eV. The dipoles' long-range part has VASP's Born charges in PBEsol, and the electronic permittivity in r²SCAN from our DFT code. It's multiplied by 1.05 in HSE06 and 0.90 in PBEsol, as fitted to their distant force constants.", "Its third- and fourth-order constants were fitted to the forces in small, randomly shaken supercells, in r²SCAN and in PBEsol. HSE06 has no fit of its own. It takes r²SCAN's, with the third order multiplied by 0.96, the ratio of the two methods' cubic forces in one shaken supercell.", "The conductivity is the lattice's alone, with three-phonon, four-phonon and natural isotope scattering, and is a mean over directions unless one is named. Relaxation times were summed over a mesh of 2,535 wavevectors, except in the three lowest branches, which our own script summed over 6,000 distinct ones that crowd towards Γ. There the three- and four-phonon rates are interpolated, with the three-phonon ones near Γ calculated on meshes two and four times as fine. For longer waves than were calculated, both are taken to fall as the square of the frequency. What the full solution of the Boltzmann equation adds to the relaxation times' result was taken from a mesh of 441 wavevectors, and the tunnelling between branches was added."], "known_error": "This method missed our pass mark against measurements at 300 K. For 11 impurities that give few free carriers, r²SCAN's added thermal resistivity is typically off by a factor of 1.6, either way, where the mark was 1.5. The worst three are off by 2.5 to 3, and the conductivity itself typically by 22%. Of 21 pairs of their samples that differ clearly, 15 are in the right order. A twelfth impurity gave no result. No oxide is in that check. The change in the force constants is cut off beyond the nearest atoms, in every method alike. Against r²SCAN's own forces for a frozen sound wave, on ten dopants, that put the bonds' part of the scattering off by about 10% in the middle of the acoustic band, and by a typical factor of 1.5 (2.7 at worst) at the lowest frequencies tested, either way. Against published calculations of 12 defects, r²SCAN's added resistivity is within 40% for nine. For three shallow dopants it's about two to four times smaller than theirs, which we haven't explained."}, "results": {"r²SCAN": {"mean_conductivity_at_300_K_W_per_m_K": {"pure": 16.2, "1e17 per cm³": 16.2, "1e18 per cm³": 16.2, "1e19 per cm³": 16.0, "1e20 per cm³": 14.5, "1e21 per cm³": 9.56}, "defects_per_cm3_that_lower_it_by": {"a tenth": 9.6e+19, "half": "over 1e21"}, "with_1e20_defects_per_cm3": {"fall_at_300_K_percent": 10, "added_thermal_resistivity_at_300_K_m_K_per_kW": 7.1, "conductivity_at_300_K_with_part_of_the_scattering_W_per_m_K": {"the change of mass alone": 16.1, "the change of the bonds alone": 14.5}, "other_conductivities_W_per_m_K": {"across c, at 300 K": {"pure": 16.4, "with_defects": 14.7}, "along c, at 300 K": {"pure": 15.7, "with_defects": 14.1}, "at 200 K": {"pure": 28.0, "with_defects": 23.3}, "at 400 K": {"pure": 11.6, "with_defects": 10.7}, "at 600 K": {"pure": 7.45, "with_defects": 7.13}, "with boundaries that limit free paths to 20 nm, at 300 K": {"pure": 5.98, "with_defects": 5.43}, "with boundaries that limit free paths to 100 nm, at 300 K": {"pure": 9.24, "with_defects": 8.17}, "with boundaries that limit free paths to 1000 nm, at 300 K": {"pure": 13.1, "with_defects": 11.6}}, "below_which_half_of_the_heat_is_carried_by_relaxation_times_at_300_K": {"frequency_THz": {"pure": 2.6}, "free_path_nm": {"pure": 65}}, "mean_scattering_rates_of_phonons_at_300_K_per_ns": {"1.5 THz": {"by_the_defects": 1.1, "by_their_mass_alone": 0.012, "by_their_bonds_alone": 1.1, "in_the_pure_crystal": 40}, "2 THz": {"by_the_defects": 4.3, "by_their_mass_alone": 0.037, "by_their_bonds_alone": 4.2, "in_the_pure_crystal": 70}, "3 THz": {"by_the_defects": 80, "by_their_mass_alone": 0.18, "by_their_bonds_alone": 75, "in_the_pure_crystal": 180}, "4 THz": {"by_the_defects": 90, "by_their_mass_alone": 0.48, "by_their_bonds_alone": 89, "in_the_pure_crystal": 370}, "6 THz": {"by_the_defects": 78, "by_their_mass_alone": 0.55, "by_their_bonds_alone": 76, "in_the_pure_crystal": 420}, "8 THz": {"by_the_defects": 120, "by_their_mass_alone": 12, "by_their_bonds_alone": 120, "in_the_pure_crystal": 850}}}, "lowest_resonance": {"frequency_THz": 3.2}, "the_guest's_neighbours": [{"to": "2 Ga", "distance_Å": 2.16, "stretching_constant_eV_per_Å2": 12.3}, {"to": "2 Ga", "distance_Å": 2.26, "stretching_constant_eV_per_Å2": 8.1}], "O's_neighbours_in_the_pure_crystal": [{"to": "2 Ga", "distance_Å": 1.93, "stretching_constant_eV_per_Å2": 6.8}, {"to": "2 Ga", "distance_Å": 2.07, "stretching_constant_eV_per_Å2": 1.5}], "principal_stiffnesses_against_moving_that_atom_alone_eV_per_Å2": {"S": [11.1, 22.6, 30.0], "O in the pure crystal": [9.3, 15.6, 21.4]}}, "HSE06": {"mean_conductivity_at_300_K_W_per_m_K": {"pure": 14.6, "1e17 per cm³": 14.6, "1e18 per cm³": 14.5, "1e19 per cm³": 14.4, "1e20 per cm³": 13.1, "1e21 per cm³": 8.63}, "defects_per_cm3_that_lower_it_by": {"a tenth": 9.7e+19, "half": "over 1e21"}, "with_1e20_defects_per_cm3": {"fall_at_300_K_percent": 10, "added_thermal_resistivity_at_300_K_m_K_per_kW": 7.9, "conductivity_at_300_K_with_part_of_the_scattering_W_per_m_K": {"the change of mass alone": 14.5, "the change of the bonds alone": 13.1}, "other_conductivities_W_per_m_K": {"across c, at 300 K": {"pure": 14.7, "with_defects": 13.2}, "along c, at 300 K": {"pure": 14.4, "with_defects": 12.9}, "at 200 K": {"pure": 24.8, "with_defects": 20.7}, "at 400 K": {"pure": 10.4, "with_defects": 9.7}, "at 600 K": {"pure": 6.83, "with_defects": 6.53}, "with boundaries that limit free paths to 20 nm, at 300 K": {"pure": 5.68, "with_defects": 5.18}, "with boundaries that limit free paths to 100 nm, at 300 K": {"pure": 8.57, "with_defects": 7.6}, "with boundaries that limit free paths to 1000 nm, at 300 K": {"pure": 11.9, "with_defects": 10.5}}, "below_which_half_of_the_heat_is_carried_by_relaxation_times_at_300_K": {"frequency_THz": {"pure": 2.6}, "free_path_nm": {"pure": 58}}, "mean_scattering_rates_of_phonons_at_300_K_per_ns": {"1.5 THz": {"by_the_defects": 1.5, "by_their_mass_alone": 0.012, "by_their_bonds_alone": 1.4, "in_the_pure_crystal": 47}, "2 THz": {"by_the_defects": 5.7, "by_their_mass_alone": 0.037, "by_their_bonds_alone": 5.6, "in_the_pure_crystal": 82}, "3 THz": {"by_the_defects": 110, "by_their_mass_alone": 0.18, "by_their_bonds_alone": 110, "in_the_pure_crystal": 220}, "4 THz": {"by_the_defects": 89, "by_their_mass_alone": 0.4, "by_their_bonds_alone": 88, "in_the_pure_crystal": 420}, "6 THz": {"by_the_defects": 80, "by_their_mass_alone": 0.49, "by_their_bonds_alone": 78, "in_the_pure_crystal": 470}, "8 THz": {"by_the_defects": 130, "by_their_mass_alone": 13, "by_their_bonds_alone": 130, "in_the_pure_crystal": 980}}}, "lowest_resonance": {"frequency_THz": 3.0}, "the_guest's_neighbours": [{"to": "2 Ga", "distance_Å": 2.16, "stretching_constant_eV_per_Å2": 12.3}, {"to": "2 Ga", "distance_Å": 2.26, "stretching_constant_eV_per_Å2": 8.0}], "O's_neighbours_in_the_pure_crystal": [{"to": "2 Ga", "distance_Å": 1.92, "stretching_constant_eV_per_Å2": 6.3}, {"to": "2 Ga", "distance_Å": 2.08, "stretching_constant_eV_per_Å2": 1.1}], "principal_stiffnesses_against_moving_that_atom_alone_eV_per_Å2": {"S": [11.2, 22.3, 29.6], "O in the pure crystal": [9.4, 15.5, 21.3]}}, "PBEsol": {"mean_conductivity_at_300_K_W_per_m_K": {"pure": 15.1, "1e17 per cm³": 15.1, "1e18 per cm³": 15.1, "1e19 per cm³": 14.9, "1e20 per cm³": 13.6, "1e21 per cm³": 9.05}, "defects_per_cm3_that_lower_it_by": {"a tenth": 1e+20, "half": "over 1e21"}, "with_1e20_defects_per_cm3": {"fall_at_300_K_percent": 9.8, "added_thermal_resistivity_at_300_K_m_K_per_kW": 7.2, "conductivity_at_300_K_with_part_of_the_scattering_W_per_m_K": {"the change of mass alone": 15.0, "the change of the bonds alone": 13.6}, "other_conductivities_W_per_m_K": {"across c, at 300 K": {"pure": 15.4, "with_defects": 13.9}, "along c, at 300 K": {"pure": 14.4, "with_defects": 13.0}, "at 200 K": {"pure": 26.0, "with_defects": 21.9}, "at 400 K": {"pure": 10.8, "with_defects": 10.0}, "at 600 K": {"pure": 6.99, "with_defects": 6.7}, "with boundaries that limit free paths to 20 nm, at 300 K": {"pure": 5.72, "with_defects": 5.22}, "with boundaries that limit free paths to 100 nm, at 300 K": {"pure": 8.75, "with_defects": 7.79}, "with boundaries that limit free paths to 1000 nm, at 300 K": {"pure": 12.3, "with_defects": 10.9}}, "below_which_half_of_the_heat_is_carried_by_relaxation_times_at_300_K": {"frequency_THz": {"pure": 2.5}, "free_path_nm": {"pure": 62}}, "mean_scattering_rates_of_phonons_at_300_K_per_ns": {"1.5 THz": {"by_the_defects": 1.2, "by_their_mass_alone": 0.013, "by_their_bonds_alone": 1.2, "in_the_pure_crystal": 43}, "2 THz": {"by_the_defects": 4.8, "by_their_mass_alone": 0.042, "by_their_bonds_alone": 4.7, "in_the_pure_crystal": 75}, "3 THz": {"by_the_defects": 95, "by_their_mass_alone": 0.21, "by_their_bonds_alone": 90, "in_the_pure_crystal": 200}, "4 THz": {"by_the_defects": 76, "by_their_mass_alone": 0.43, "by_their_bonds_alone": 75, "in_the_pure_crystal": 380}, "6 THz": {"by_the_defects": 75, "by_their_mass_alone": 0.57, "by_their_bonds_alone": 73, "in_the_pure_crystal": 420}, "8 THz": {"by_the_defects": 130, "by_their_mass_alone": 12, "by_their_bonds_alone": 120, "in_the_pure_crystal": 940}}}, "lowest_resonance": {"frequency_THz": 3.1}, "the_guest's_neighbours": [{"to": "2 Ga", "distance_Å": 2.17, "stretching_constant_eV_per_Å2": 11.8}, {"to": "2 Ga", "distance_Å": 2.26, "stretching_constant_eV_per_Å2": 7.7}], "O's_neighbours_in_the_pure_crystal": [{"to": "2 Ga", "distance_Å": 1.93, "stretching_constant_eV_per_Å2": 6.1}, {"to": "2 Ga", "distance_Å": 2.08, "stretching_constant_eV_per_Å2": 1.3}], "principal_stiffnesses_against_moving_that_atom_alone_eV_per_Å2": {"S": [10.2, 20.8, 27.7], "O in the pure crystal": [8.5, 14.4, 19.7]}}}, "agreement": "At 300 K, 1e20 of these defects per cm³ lower the mean conductivity by 10% in r²SCAN, 10% in HSE06 and 9.8% in PBEsol. So the methods agree closely on the added resistivity, whose largest value is 1.11 times the smallest. Beside that of the O that it replaces, the guest's mean stiffness is 37% higher in r²SCAN, 37% higher in HSE06 and 38% higher in PBEsol. In every method the change of the bonds alone scatters more than that of mass. The lowest resonance is at 3.2 THz in r²SCAN, 3.0 THz in HSE06 and 3.1 THz in PBEsol.", "structure": {"host": {"cell_in_Å": {"r²SCAN": {"a": 4.996, "c": 13.465}, "HSE06": {"a": 4.986, "c": 13.454}, "PBEsol": {"a": 5.004, "c": 13.452}}, "sites_in_r²SCAN": [["Ga", "12c", 0.0, 0.0, 0.1448], ["O", "18e", 0.3033, 0.0, 0.25]], "starting_structure": "a measured one from the Crystallography Open Database"}, "the_guest's_place_in_r²SCAN_as_fractions_of_the_cell": [0.322, 0.0, 0.25], "nearby_atoms_in_r²SCAN_in_Å_from_the_guest_with_x_along_a_and_y_in_the_plane_of_a_and_b": [["S", 0.0, 0.0, 0.0], ["Ga", 1.06, 1.65, -0.92], ["Ga", 1.06, -1.65, 0.92], ["Ga", -1.66, 0.05, -1.53], ["Ga", -1.66, -0.05, 1.53], ["O", -2.42, 1.34, -0.01], ["O", -2.42, -1.34, 0.01], ["O", -0.63, 1.49, -2.33], ["O", -0.63, -1.49, 2.33], ["O", 1.71, 0.17, -2.31], ["O", 1.71, -0.17, 2.31], ["O", -0.88, -1.58, -2.29], ["O", -0.88, 1.58, 2.29], ["O", 2.72, -1.35, 0.02], ["O", 2.72, 1.35, -0.03], ["O", 0.13, 3.08, -0.02], ["O", 0.13, -3.08, 0.02]]}, "notes": {"on all the methods": ["These values are for this defect alone, spread at random, with no clusters or precipitates. The higher concentrations may be far more than the crystal can dissolve.", "Spin–orbit coupling is left out.", "In r²SCAN, the added resistivity at 1e20 per cm³ changes by 1.1% without the finest mesh of wavevectors, by relaxation times, and by 4% if the second neighbours' own force constants come from the strain alone.", "One of the pure crystal's shear moduli can be found from its long waves in two ways, which elasticity requires to agree. As speeds of sound, they differ by 13% in r²SCAN, probably from errors in the supercell's most distant force constants. ", "The pure crystal's own force constants and scattering rates were calculated once beforehand, in 842 core-hours, which the runs below leave out."]}, "run_times": ["r²SCAN relaxation in VASP (80 atoms): 1,012 s on 16 vCPUs (AMD EPYC).", "r²SCAN force constants in VASP, 3 runs (80 atoms): 1,165 to 3,554 s each on 16 vCPUs (AMD EPYC, Intel Xeon).", "the change in the force constants, and the supercell's stability, 4 runs: 2 s each on 4 vCPUs (AMD EPYC).", "r²SCAN relaxation in VASP (160 atoms): 2,579 s on 32 vCPUs (Intel Xeon).", "r²SCAN force constants in VASP, 3 runs (160 atoms): 1,528 to 1,984 s each on 32 vCPUs (AMD EPYC, Intel Xeon).", "the T-matrix, and the Boltzmann equation in phono3py, 3 runs: 197 to 264 s each on 16 vCPUs (AMD EPYC, Intel Xeon).", "the scattering's phase shifts, for any resonances, 3 runs: 58 to 74 s each on 16 vCPUs (Intel Xeon).", "HSE06 relaxation in VASP (80 atoms): 1,305 s on 32 vCPUs (Intel Xeon).", "HSE06 force constants in VASP, 3 runs (80 atoms): 1,940 to 2,908 s each on 32 vCPUs (AMD EPYC).", "PBEsol relaxation in VASP (80 atoms): 236 s on 16 vCPUs (AMD EPYC).", "PBEsol force constants in VASP (80 atoms): 1,361 s on 16 vCPUs (AMD EPYC)."]}